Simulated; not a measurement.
{"formula": "TaIBr3", "space_group": "Immm", "property": "electric field gradients and quadrupole couplings", "method": {"name": "r²SCAN+rVV10", "program": "dft", "known_error": "In our tests on 74 crystals, 83 quadrupole couplings of various elements lay typically 10% from the measured ones, and within 25% four times in five, though small ones can be far off."}, "notes": ["The gradients are for atoms at rest. Vzz is the tensor's principal value of largest size. A coupling is the size of eQVzz/h, for the isotope's tabulated quadrupole moment Q (Stone, IAEA, INDC(NDS)-0833, 2021). A site's number counts its element's sites in the structure's order.", "Spin–orbit coupling is left out, which can move the gradients at and beside Ta and I. In our tests it moved some heavy elements' by next to nothing, and Bi's in Bi₂Se₃ by over half.", "The remaining notes are on the crystal's structure and ground state.", "The gap of a halide in r²SCAN+rVV10 is typically 25 to 35% too narrow, by our tests."], "caution": "Some of these results are doubtful; see the notes after them.", "values": {"sites": {"Ta": {"Vzz_1e21_V_per_m2": 7.44, "asymmetry": 0.88, "isotope": "181Ta", "quadrupole_coupling_size_MHz": 570, "highest_NQR_line_MHz": 112}, "I": {"Vzz_1e21_V_per_m2": -42.9, "asymmetry": 0.4, "isotope": "127I", "quadrupole_coupling_size_MHz": 713, "highest_NQR_line_MHz": 208}, "Br1": {"Vzz_1e21_V_per_m2": -19.2, "asymmetry": 0.08, "Vzz_axis": "along b", "isotope": "79Br", "quadrupole_coupling_size_MHz": 144, "highest_NQR_line_MHz": 71.9}, "Br2": {"Vzz_1e21_V_per_m2": 14.3, "asymmetry": 0.21, "Vzz_axis": "along b (towards a neighbouring Ta)", "isotope": "79Br", "quadrupole_coupling_size_MHz": 107, "highest_NQR_line_MHz": 53.8}}}, "structure": {"cell": {"a": 7.353, "b": 8.528, "c": 9.863}, "sites": [["Ta", "4e", 0.293, 0, 0], ["I", "4i", 0, 0, 0.1967], ["Br", "4j", 0.5, 0, 0.2099], ["Br", "8n", 0.2586, 0.2872, 0]], "relaxed_in": "r²SCAN+rVV10", "starting_structure": "a calculated one, made by putting other elements into a structure from the Materials Project or the Crystallography Open Database and relaxing it with the learned potential PET-OMat"}, "ground_state": {"method": "r²SCAN+rVV10", "program": "dft", "energy_above_hull_meV_per_atom": 7, "magnetic_order": "none"}, "notes_on_the_results": {"notes": ["By Löwdin's projections, Br1's p orbital along the axis of Vzz holds 1.81 electrons, and the two across it 1.66 each on average; Br2's p orbital along the axis of Vzz holds 1.67 electrons, and the two across it 1.81 each on average. These counts move charge from anions to cations, so they compare only between sites with like neighbours, and to about 0.03 electron. In our tests an imbalance of under 0.2 electron followed the gradient poorly.", "Where the asymmetry is near 1, Vzz's sign and axis say little."]}, "run_times": {"this_property": ["r²SCAN+rVV10 single point with electric field gradients (10 atoms, 5×5×5 k-mesh): 33 s on 4 vCPUs (Intel Xeon).", "r²SCAN+rVV10 single point (10 atoms, 5×5×5 k-mesh): 35 s on 4 vCPUs (Intel Xeon).", "Together these used 4.5 vCPU-minutes."]}}